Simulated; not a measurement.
{"formula": "Cu2MgSiSeS3", "space_group": "Pmn2_1", "property": "random alloy", "of": {"alloy": "Cu2MgSi(Se1-xSx)4", "x": 0.75}, "method": {"name": "r²SCAN on a special quasirandom cell of 96 atoms, at 0 K and without the entropy of mixing; the gap is HSE06's without spin–orbit coupling, self-consistent on one k-point, plus what a dense mesh adds in the end members, and with degenerate band edges averaged", "program": "The DFT code, and icet 4.0 for the arrangement", "known_error": "In our tests on 80 compounds of Cu or Ag, HSE06 missed the measured gap by 0.35 eV on average, and was usually too narrow; in 15 alloys, mostly of tetrahedral semiconductors, its bowing was 0.2 eV off on average."}, "notes": ["A point with no name holds a band edge of an end member, and in the alloy may lie on a valley's slope.", "The distances are means over each shared site's 4 nearest atoms.", "Se is spread evenly over 3 kinds of site, though real atoms may prefer one.", "The formation energy is relative to fcc Cu, hcp Mg, diamond Si, trigonal Se and orthorhombic S₈.", "Coordinates of k are in the reciprocal axes of the conventional cell."], "values": {"band_gap_eV": 2.8, "band_gap_with_spin_orbit_eV": 2.79, "gap_type": "direct", "valence_top_at": "Γ", "conduction_bottom_at": "Γ", "gaps_to_the_conduction_edge_at_other_points_eV": {"near k = (0, 0, 0.39)": 3.06}, "bowing_at_this_x_eV": 0.14, "end_members_gaps_in_this_structure_eV": {"Cu2MgSiSe4": 2.1, "Cu2MgSiS4": 3.07}, "mixing_energy_meV_per_atom": 5.4, "interaction_parameter_eV_per_shared_site": 0.058, "formation_energy_eV_per_atom": -0.79, "density_g_per_cm3": 3.79, "volume_Å3_per_atom": 19.41, "volume_above_vegards_law_percent": -0.1, "mean_nearest_neighbour_distances_Å": {"Cu–Se": 2.43, "Cu–S": 2.3, "Mg–Se": 2.57, "Mg–S": 2.47, "Si–Se": 2.28, "Si–S": 2.15}}, "structure": {"cell": {"a": 7.643, "b": 6.498, "c": 6.254}, "sites": [["Cu", "4b", 0.2482, 0.1764, 0], ["Mg", "2a", 0, 0.3444, 0.4896], ["Si", "2a", 0, 0.6776, 0.992], [{"Se": 0.25, "S": 0.75}, "2a", 0, 0.3572, 0.8887], [{"Se": 0.25, "S": 0.75}, "2a", 0, 0.6955, 0.3404], [{"Se": 0.25, "S": 0.75}, "4b", 0.2291, 0.8387, 0.8689]], "relaxed_in": "r²SCAN", "starting_structure": "one between the relaxed Cu2MgSiSe4 and Cu2MgSiS4, both begun in the structure of Cu2MgSiSe4, which is a measured one from the Crystallography Open Database"}, "ground_state": {"method": "r²SCAN", "program": "dft", "energy_above_hull_meV_per_atom": 15}, "notes_on_the_results": {"notes": ["Among measured and predicted phases the hull is of Mg2SiS4 (Pnma), Cu3SiS4 (I-42m), Cu3SiSe4 (I-42m) and Cu, and lies 10 meV per atom below the end members in this structure, from which the mixing energy is taken.", "The structure is the supercell's average, in Cu2MgSiSe4's symmetry, and the atoms lie up to 0.20 Å from its sites. A learned potential took the relaxation's first steps, and DFT finished it."]}, "run_times": {"this_property": ["r²SCAN single point, 2 runs (16 atoms): 31 s (120 k-points) and 72 s (36 k-points, spin-polarised) on 4 vCPUs.", "r²SCAN relaxation (16 atoms, 36 k-points, 5 steps): 42 s on 4 vCPUs (Intel Xeon 6975P-C).", "r²SCAN single point with band energies (16 atoms, 36 k-points, bands at 66 k-points): 22 s on 16 vCPUs (AMD EPYC).", "r²SCAN single point with band energies (16 atoms, 36 k-points, bands at 4 k-points): 26 s on 4 vCPUs (Intel Xeon 6975P-C).", "The learned potential PET-MAD, first guess at the structure, which DFT may not use (16 atoms): 21 s on 4 vCPUs (Intel Xeon).", "r²SCAN single point, 4 runs (16 atoms): from 31 s (36 k-points, spin-polarised) to 44 s (48 k-points) on 4 vCPUs (Intel Xeon), summing to 2.5 min.", "r²SCAN relaxation (16 atoms, 36 k-points, 5 steps): 23 s on 4 vCPUs (Intel Xeon).", "r²SCAN relaxation (96 atoms, 2×2×2 k-mesh, 4 steps): 80 s on 16 vCPUs (Intel Xeon).", "r²SCAN single point with band energies, 2 runs: 18 s (16 atoms, 36 k-points, bands at 72 k-points) and 33 s (96 atoms, 1 k-point, bands at 4 k-points) on 16 vCPUs.", "r²SCAN single point with band energies, 3 runs (16 atoms, bands at 4 k-points): from 13 s to 24 s (both of those: 6 k-points) on 4 vCPUs (Intel Xeon), summing to 55 s.", "The learned potential PET-MAD, relaxations of the shaken end members, with the choice of their supercell (96 atoms): 53 s on 4 vCPUs (AMD EPYC).", "HSE06 single point with band energies, 4 runs (16 atoms, bands at 4 k-points): from 31 s (6 k-points) to 82 s (54 k-points) on 16 vCPUs (Intel Xeon), summing to 3.5 min.", "icet and the learned potential PET-MAD, search for a special quasirandom structure, and its relaxation to start DFT from (96 atoms): 47 s on 4 vCPUs (Intel Xeon).", "r²SCAN+SOC single point with band energies, 2 runs (16 atoms, 6 k-points, bands at 4 k-points): 42 to 61 s each on 4 vCPUs (Intel Xeon).", "HSE06 single point with unfolded bands (96 atoms, 1 k-point, bands at 4 k-points): 57 min on 16 vCPUs (Intel Xeon).", "Together these used 18 vCPU-hours.", "Its runs, timed or not, include those on its pure end members."]}}